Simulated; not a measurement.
{"conductor": "Ni2Si (δ phase)", "space_group": "Pnma (62)", "shape": "a free-standing (010) film", "atoms_in_the_bare_cut's_repeat": "Ni20Si10", "nominal_thickness_nm_at_r²SCAN's_lattice": 0.92, "series": ["The (010) films of Ni2Si (δ phase)"], "about": "The ballistic conductance counts the channels that are open along the current, with the atoms at rest. It's the most that this perfect periodic structure could pass, with ideal contacts, and isn't a resistivity: a real line conducts far less once it's longer than a mean free path, and roughness can scatter its surface's states most.", "method": "Plane-wave PAW DFT in VASP, in r²SCAN, PBEsol and RPBE, at 450 eV, with the datasets Si and Ni, about 15 Å of vacuum and no dipole correction. The structure is r²SCAN's, and in PBEsol and RPBE it's scaled evenly to that method's own bulk volume, without being relaxed again. The self-consistent run, which gives the work function, has a Gaussian smearing of 0.06 eV, and k-points that span 60 Å or more. In its fixed potential we took the bands and their slopes at 70 k-points in r²SCAN. Our own script then continued each level linearly across its cell of that mesh, found the chemical potential at 300 K, and averaged the number of open channels over the electrons' energies. The bulk's values are calculated likewise, along the same direction. The nominal thickness is that of a layer that holds the conductor's atoms at the bulk's mean volume for an atom. The excess energy is at 0 K, over as much of the bulk crystal as its atoms make. 1 fΩ m² is 10⁻¹⁵ Ω m², and one quantum is 77.5 µS.", "structure_found_by": "It's a flat cut through the crystal. It keeps r²SCAN's bulk lattice along its plane, in the shortest repeat. PBEsol relaxed all its atoms, both as cut and from a shaken start with no symmetry. The shaken one ended no lower, to within 9 meV, so r²SCAN then relaxed the other. Longer repeats and other packings weren't searched, so it needn't be the lowest form, and a real film might reconstruct or break up. r²SCAN's relaxation has 0.1 eV of smearing, and k-points that span 40 Å or more. With those it also tried a start with parallel moments and one with mixed signs. No moment of 0.1 μB stayed that lowers the cell by 3 meV, so the final runs start with no spin.", "tests": "Our sums gave free electrons' exact conductance within 1% in one, two and three dimensions, but they can miscount at a node or a small gap, usually upwards, unless the mesh there is very fine. Several metals' bulk conductances are within about 1% of those that a second code, our DFT code, gave by another method, and CoSi's and CuAl2's within 3%. A finer mesh moved most tested bulks' by at most about 1%. In seven films, of Cu, Ru, Mo, NiAl, MoP, CoSi and NbAs, a cutoff of 600 eV, 5 Å more vacuum, denser k-points or a finer mesh for the bands moved r²SCAN's conductance by at most 1.1%, its excess energy by 0.4% and its work function by 0.03 eV (0.7%). ", "lab_check": "The conductance hasn't been checked against measurements. The work functions missed our check, on 24 clean faces of ten elements, in films of 1.5 nm or more, against Derry, Kern and Worth's recommended values (as arXiv:1902.07811 quotes them). On average r²SCAN's were 0.28 eV (5.9%) off, PBEsol's 0.20 eV (4.2%) and RPBE's 0.41 eV (8.7%), mostly too low, where our mark was 5%. Their changes between faces were 38 to 43% off, against a mark of 35%, though about 89% had the right sign.", "results": {"r²SCAN": {"ballistic_conductance_along": {"[100]": {"in_quanta_of_2e2_over_h_per_nm_of_width": 7.17, "per_area_of_the_cross_section_per_fOhm_m2": 0.601, "the_bulk's_per_fOhm_m2": 0.68, "over_the_bulk's": 0.883, "quanta_with_the_chemical_potential_shifted_by_eV": {"-0.2": 4.93, "-0.1": 5.13, "+0.1": 9.68, "+0.2": 9.47}}, "[001]": {"in_quanta_of_2e2_over_h_per_nm_of_width": 6.85, "per_area_of_the_cross_section_per_fOhm_m2": 0.574, "the_bulk's_per_fOhm_m2": 0.604, "over_the_bulk's": 0.95, "quanta_with_the_chemical_potential_shifted_by_eV": {"-0.2": 4.75, "-0.1": 4.94, "+0.1": 9.31, "+0.2": 9.46}}}, "density_of_states_at_the_chemical_potential_per_eV_and_atom_of_the_conductor": 0.555, "the_bulk's_density_of_states": 0.499, "work_function_eV": 4.98, "excess_energy_eV_per_atom": 0.316, "excess_energy_per_nominal_surface_J_m2": 2.19}, "PBEsol": {"lengths_scaled_by": 0.9987, "ballistic_conductance_along": {"[100]": {"in_quanta_of_2e2_over_h_per_nm_of_width": 7.18, "per_area_of_the_cross_section_per_fOhm_m2": 0.602, "the_bulk's_per_fOhm_m2": 0.686, "over_the_bulk's": 0.879, "quanta_with_the_chemical_potential_shifted_by_eV": {"-0.2": 5.02, "-0.1": 5.06, "+0.1": 9.71, "+0.2": 9.37}}, "[001]": {"in_quanta_of_2e2_over_h_per_nm_of_width": 7.04, "per_area_of_the_cross_section_per_fOhm_m2": 0.591, "the_bulk's_per_fOhm_m2": 0.612, "over_the_bulk's": 0.965, "quanta_with_the_chemical_potential_shifted_by_eV": {"-0.2": 4.93, "-0.1": 4.98, "+0.1": 9.55, "+0.2": 9.58}}}, "density_of_states_at_the_chemical_potential_per_eV_and_atom_of_the_conductor": 0.574, "the_bulk's_density_of_states": 0.523, "work_function_eV": 5.02, "excess_energy_eV_per_atom": 0.328, "excess_energy_per_nominal_surface_J_m2": 2.29}, "RPBE": {"lengths_scaled_by": 1.0194, "ballistic_conductance_along": {"[100]": {"in_quanta_of_2e2_over_h_per_nm_of_width": 7.08, "per_area_of_the_cross_section_per_fOhm_m2": 0.582, "the_bulk's_per_fOhm_m2": 0.659, "over_the_bulk's": 0.883, "quanta_with_the_chemical_potential_shifted_by_eV": {"-0.2": 5.17, "-0.1": 4.97, "+0.1": 9.65, "+0.2": 9.41}}, "[001]": {"in_quanta_of_2e2_over_h_per_nm_of_width": 7.05, "per_area_of_the_cross_section_per_fOhm_m2": 0.58, "the_bulk's_per_fOhm_m2": 0.589, "over_the_bulk's": 0.984, "quanta_with_the_chemical_potential_shifted_by_eV": {"-0.2": 5.0, "-0.1": 4.98, "+0.1": 9.45, "+0.2": 9.4}}}, "density_of_states_at_the_chemical_potential_per_eV_and_atom_of_the_conductor": 0.638, "the_bulk's_density_of_states": 0.561, "work_function_eV": 4.77, "excess_energy_eV_per_atom": 0.263, "excess_energy_per_nominal_surface_J_m2": 1.76}}, "agreement_on_the_conductance_per_area": {"[100]": {"range_across_methods_as_percent_of_their_mean": 3, "it_is": "below the bulk's in every method"}, "[001]": {"range_across_methods_as_percent_of_their_mean": 3, "it_is": "within 3% of the bulk's in at least one method"}}, "inside_the_film": {"about": "In r²SCAN. The shares of the conductance along [100] weigh each state by its projections on the atoms' spheres, which favour d orbitals.", "layers": 5, "spacings_of_the_top_layers_in_the_bulk_and_here_A": [[1.849, 1.838], [1.849, 1.842], [1.849, 1.842]], "percent_of_the_conductance_by_layer_from_the_top": [["Ni4Si2", 24.0], ["Ni4Si2", 17.6], ["Ni4Si2", 16.8], ["Ni4Si2", 17.6], ["Ni4Si2", 24.1]]}, "structure_in_r²SCAN": {"repeat_A": [[4.9354, 0.0, 0.0], [0.0, 7.0085, 0.0]], "currents'_directions": {"[100]": [1.0, 0.0, 0.0], "[001]": [0.0, -1.0, 0.0]}, "atoms_A": [["Ni", 6.56, -0.673, 7.532], ["Ni", 4.092, 4.178, 7.532], ["Ni", 7.24, 1.874, 7.584], ["Ni", 4.773, 1.63, 7.584], ["Si", 6.453, 4.005, 7.444], ["Si", 3.986, -0.501, 7.444], ["Ni", 8.229, 0.43, 9.404], ["Ni", 5.761, 3.075, 9.404], ["Ni", 7.558, 4.976, 9.385], ["Ni", 5.09, 5.537, 9.385], ["Si", 8.419, 2.758, 9.285], ["Si", 5.951, 0.746, 9.285], ["Ni", 6.509, -0.399, 11.2], ["Ni", 4.041, 3.903, 11.2], ["Ni", 7.205, 2.057, 11.2], ["Ni", 4.738, 1.448, 11.2], ["Si", 6.325, 4.324, 11.2], ["Si", 3.857, -0.82, 11.2], ["Ni", 8.229, 0.43, 12.996], ["Ni", 5.761, 3.075, 12.996], ["Ni", 7.558, 4.976, 13.015], ["Ni", 5.09, 5.537, 13.015], ["Si", 8.419, 2.758, 13.115], ["Si", 5.951, 0.746, 13.115], ["Ni", 6.56, -0.673, 14.868], ["Ni", 4.092, 4.178, 14.868], ["Ni", 7.24, 1.874, 14.816], ["Ni", 4.773, 1.63, 14.816], ["Si", 6.453, 4.005, 14.956], ["Si", 3.986, -0.501, 14.956]]}, "run_times": ["r²SCAN relaxation of a bulk crystal, in VASP, 2 runs (12 atoms): 238 to 908 s each on 16 vCPUs (AMD EPYC, Intel Xeon).", "r²SCAN bands of a bulk crystal, in VASP (12 atoms): 1,450 s on 32 vCPUs (AMD EPYC).", "PBEsol relaxation of a bulk crystal, in VASP, 2 runs (12 atoms): 142 to 375 s each on 16 vCPUs (AMD EPYC, Intel Xeon).", "PBEsol bands of a bulk crystal, in VASP (12 atoms): 444 s on 32 vCPUs (AMD EPYC).", "RPBE relaxation of a bulk crystal, in VASP, which ended unfinished (12 atoms): 739 s on 16 vCPUs (Intel Xeon).", "RPBE relaxation of a bulk crystal, in VASP (12 atoms): 558 s on 16 vCPUs (AMD EPYC).", "RPBE bands of a bulk crystal, in VASP (12 atoms): 867 s on 32 vCPUs (AMD EPYC).", "PBEsol relaxation of a film, in VASP, 2 runs (30 atoms): 1,386 to 2,111 s each on 32 vCPUs (AMD EPYC, Intel Xeon).", "r²SCAN relaxation of a film, in VASP (30 atoms): 1,509 s on 32 vCPUs (AMD EPYC).", "r²SCAN single point of a film, in VASP, 2 runs (30 atoms): 1,574 to 2,358 s each on 32 vCPUs (AMD EPYC).", "r²SCAN bands of a film, in VASP (30 atoms): 3,516 s on 32 vCPUs (AMD EPYC).", "r²SCAN single point of a bulk crystal, in VASP (12 atoms): 1,104 s on 16 vCPUs (AMD EPYC).", "PBEsol bands of a film, in VASP (30 atoms): 1,103 s on 32 vCPUs (Intel Xeon).", "PBEsol single point of a bulk crystal, in VASP (12 atoms): 334 s on 16 vCPUs (AMD EPYC).", "RPBE bands of a film, in VASP (30 atoms): 1,085 s on 32 vCPUs (Intel Xeon).", "RPBE single point of a bulk crystal, in VASP (12 atoms): 287 s on 16 vCPUs (AMD EPYC)."]}